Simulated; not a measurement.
{"property": "core-level binding energies and their shifts (XPS)", "surface": "bare Ir(111)", "species": "What this step leaves on the surface.", "step": "Dissociative adsorption, on bare Ir(111): Ni(CO)₄ dissociates at its bond to CO", "equation": "Ni(CO)₄ → Ni(CO)₃* + CO*", "notation": "A star marks what is bound to the surface. CO is carbonyl.", "molecules": ["Ni(CO)₄, tetracarbonylnickel"], "structure_from": "r²SCAN+rVV10 in our DFT code relaxed it, after a search with a learned potential. In that functional the step's energy is -4.48 eV, where a negative one is downhill. That doesn't show that the step occurs, and the product may have lower forms.", "series": ["Core levels after a step on several surfaces: Ni(CO)₄ dissociates at its bond to CO, changing the surface"], "slab": "The slab was cut from the bulk crystal, with 4 atomic layers. The lowest 2 are held at the bulk's places. Here its cell has 64 Ir, Ni, 4 C and 4 O in all, on 1.02 nm², which makes 0.98 of the added species per nm².", "definition": "A binding energy is the energy that takes one electron out of that atom's core shell, with the other electrons relaxed and the nuclei held, as in the main line of an X-ray photoelectron spectrum (XPS). It counts from the Fermi level. For a shift from a gas, the clean face's work function is added. A shift is this line less the other, so that a positive one is a higher binding energy. Its initial-state part is the change in the depth of the shell's Kohn–Sham level without a hole, and its final-state part is the rest, which is negative where the hole is better screened. Satellites, multiplets and vibrations are left out.", "method": "Plane-wave PAW DFT in VASP 6.6.1, in r²SCAN, RPBE and PBEsol, all on that one structure, with a cutoff of 450 eV, real-space projectors, Gaussian smearing of 0.15 eV, a shifted 3×3 mesh, and the Coulomb kernel cut off across the vacuum. The PAW files are Ir, Ni, C and O. Each energy is the difference of two self-consistent total energies, with and without the hole (ΔSCF). The hole is spherical and has no spin, and the rest of the core is frozen. The runs have no spin. The electron goes to the Fermi level. Our own classical correction, for a charge and its mirror image with the calculated dipole, takes out the repulsion of the hole's periodic images. Charges are Bader's, from critic2, and count the hole's own. They're only a rough guide to a shift, since a hole makes its atom's basin swell, and the border between two atoms of one element moves easily. So a species' gain of Bader electrons overstates what the hole draws from the slab, most of all where its atom is bonded to the surface. A bond here is a distance within about 0.4 Å of the sum of two covalent radii.", "scale": "The calculation gives only differences, so each functional is made to match one measured line of each element, which no shift depends on: Ni 2p3/2 at 852.8 eV from the Fermi level in NiAl (as given by Hsu et al., 1988); C 1s at 290.84 eV in CH4 gas (as given by Wang and Chong, 2025); O 1s at 539.9 eV in H2O gas (as given by Ozaki et al., 2016); Ir 4f7/2 at 60.8 eV from the Fermi level in iridium (as given by the X-Ray Data Booklet).", "known_errors": "Our lab check was on faces of metals, clean and with atoms or small molecules. r²SCAN missed 19 measured shifts of the substrate's own top atoms by 0.07 eV on average, or 20% of their mean size (RPBE by 0.06 eV and PBEsol by 0.06 eV), and by 0.1 at most, and had the right sign in 15 of the 15 of 0.2 eV or more. It missed 34 binding energies by 0.20 eV on average, or 0.05% (RPBE by 0.26 eV and PBEsol by 0.27 eV), and by 0.7 at most. In a change of those from one species or surface to another it missed by 0.29 eV, or 23% of the changes' mean size. That met our own marks. It had no case like this one, with such a species on this sort of substrate, so these values' errors may be larger. A transition metal's own line in a compound is less sure: r²SCAN missed 6 measured shifts of Ti, Cr, Fe and Co between gases by 0.45 eV on average, or 18% (HSE06 by 0.30 eV). The scale of Ni is set in a metallic crystal, and carries over to other materials less well. On such scales r²SCAN's binding energies of gases were off from measurements by -0.1 to +0.1 eV for Sn, -1.2 to -0.3 eV for Ti, -1.1 to -0.3 eV for Cr, +0.3 to +0.4 eV for Fe and +0.2 to +0.9 eV for Co (at most 0.3%), and no other element was tested. A distance between such a line and another element's has that error too, and shifts between like compounds should be surer. On the molecules by which we chose the PAW files, r²SCAN's shifts differed on average from those of all-electron PySCF, whose whole core relaxes, by 0.08 eV for Ni (8%; 3 molecules; 0.23 eV in the final-state part alone), 0.05 eV for C (1%; 10 molecules; 0.03 eV in the final-state part alone) and 0.03 eV for O (2%; 8 molecules; 0.05 eV in the final-state part alone). No all-electron calculation has tested the frozen core of Ir. In tests on Al, Cu or Ru, a line moved by 0.02 eV on average and 0.07 at most with the holes twice as far apart, at the same coverage (6 holes, in PBEsol); by 0.01 eV on average and 0.02 at most with a finer k-mesh (6 holes, in PBEsol); by 0.04 eV on average and 0.14 at most with a cutoff of 600 eV and exact projectors (6 holes, in r²SCAN). At the top of a tall species the holes' distance moved one by 0.11 eV. No thicker slab of a metal was tested. No shift of a surface species from a free molecule was checked against measurements, and such a one also has the error of the face's vacuum level. The lines are for this coverage, and include the field of the species in the other cells. In three PBEsol tests outside metals, a quarter of the coverage moved a line by 0.14 to 0.37 eV, or 14 to 27% of the species' change to the vacuum level. A line also depends on its structure: bonds 0.02 Å shorter moved one molecule's Hf 4f by 0.22 eV.", "substrate": {"about": "Its own lines are of a hole in a supercell of 64 atoms of the bulk crystal, at the slab's calculated lattice. The scales' crystals have lattices of their own, so even a pure metal's line can differ a little from the one that sets its scale.", "binding_energy_eV": {"Ir 4f7/2": {"r²SCAN": 60.81, "RPBE": 60.81, "PBEsol": 60.81}}, "clean_face's_work_function_eV": {"r²SCAN": 5.56, "RPBE": 5.35, "PBEsol": 5.64}, "work_function_with_the_species_in_r²SCAN_eV": 5.79}, "lines": [{"line": "Ni 2p3/2", "atom": "Ni1", "which_is": "Ni in C3NiO3, bonded to 3 C, and to 3 Ir of the surface", "atoms_like_it_with_itself": 1, "bond_lengths_ang": {"C": [1.76, 2.0, 2.01], "surface Ir": [2.48, 2.56, 2.56]}, "height_over_the_clean_face's_outermost_heavy_atom_ang": 2.1, "binding_energy_eV": {"r²SCAN": 852.94, "RPBE": 852.98, "PBEsol": 852.98}, "shifts": [{"from": "free Ni(CO)4's Ni bonded to 4 C", "eV": {"r²SCAN": -3.32, "RPBE": -3.32, "PBEsol": -3.15}, "initial-state_part_in_r²SCAN_eV": -0.8, "final-state_part_in_r²SCAN_eV": -2.52}], "in_r²SCAN": {"bader_charge_without_and_with_the_hole_e": [0.43, 0.52], "species'_gain_of_bader_electrons_with_the_hole": 0.85, "correction_for_the_hole's_images_already_included_eV": -0.01}}, {"line": "C 1s", "atom": "C2", "which_is": "C in CO, bonded to O, and to Ir of the surface", "atoms_like_it_with_itself": 1, "bond_lengths_ang": {"O": [1.15], "surface Ir": [1.84]}, "height_over_the_clean_face's_outermost_heavy_atom_ang": 2.0, "binding_energy_eV": {"r²SCAN": 286.11, "RPBE": 285.93, "PBEsol": 286.13}, "shifts": [{"from": "free Ni(CO)4's C bonded to O and Ni", "eV": {"r²SCAN": -2.34, "RPBE": -2.39, "PBEsol": -2.24}, "initial-state_part_in_r²SCAN_eV": 0.63, "final-state_part_in_r²SCAN_eV": -2.97}], "in_r²SCAN": {"bader_charge_without_and_with_the_hole_e": [1.0, 0.31], "species'_gain_of_bader_electrons_with_the_hole": 1.13, "correction_for_the_hole's_images_already_included_eV": 0.0}}, {"line": "O 1s", "atom": "O3", "which_is": "O in C3NiO3, bonded to C", "atoms_like_it_with_itself": 2, "bond_lengths_ang": {"C": [1.16]}, "height_over_the_clean_face's_outermost_heavy_atom_ang": 3.1, "binding_energy_eV": {"r²SCAN": 531.29, "RPBE": 531.29, "PBEsol": 531.37}, "shifts": [{"from": "free Ni(CO)4's O bonded to C", "eV": {"r²SCAN": -3.43, "RPBE": -3.44, "PBEsol": -3.3}, "initial-state_part_in_r²SCAN_eV": -0.37, "final-state_part_in_r²SCAN_eV": -3.06}], "in_r²SCAN": {"bader_charge_without_and_with_the_hole_e": [-1.11, -0.72], "species'_gain_of_bader_electrons_with_the_hole": 0.92, "correction_for_the_hole's_images_already_included_eV": -0.01}}, {"line": "O 1s", "atom": "O4", "which_is": "O in C3NiO3, bonded to C", "atoms_like_it_with_itself": 1, "bond_lengths_ang": {"C": [1.14]}, "height_over_the_clean_face's_outermost_heavy_atom_ang": 4.5, "doubt": "The hole draws much of an electron from the slab, although it lies over 4 Å above the surface. That state may be weak in a spectrum, whose main line would then lie higher.", "binding_energy_eV": {"r²SCAN": 532.5, "RPBE": 532.46, "PBEsol": 532.54}, "shifts": [{"from": "free Ni(CO)4's O bonded to C", "eV": {"r²SCAN": -2.23, "RPBE": -2.26, "PBEsol": -2.13}, "initial-state_part_in_r²SCAN_eV": 0.36, "final-state_part_in_r²SCAN_eV": -2.59}], "in_r²SCAN": {"bader_charge_without_and_with_the_hole_e": [-1.1, -0.71], "species'_gain_of_bader_electrons_with_the_hole": 0.9, "correction_for_the_hole's_images_already_included_eV": -0.03}}, {"line": "C 1s", "atom": "C5", "which_is": "C in C3NiO3, bonded to O and Ni, and to Ir of the surface", "atoms_like_it_with_itself": 2, "bond_lengths_ang": {"O": [1.16], "Ni": [2.01], "surface Ir": [1.92]}, "height_over_the_clean_face's_outermost_heavy_atom_ang": 2.1, "binding_energy_eV": {"r²SCAN": 285.84, "RPBE": 285.72, "PBEsol": 285.93}, "shifts": [{"from": "free Ni(CO)4's C bonded to O and Ni", "eV": {"r²SCAN": -2.62, "RPBE": -2.6, "PBEsol": -2.44}, "initial-state_part_in_r²SCAN_eV": 0.59, "final-state_part_in_r²SCAN_eV": -3.21}], "in_r²SCAN": {"bader_charge_without_and_with_the_hole_e": [0.88, 0.17], "species'_gain_of_bader_electrons_with_the_hole": 1.07, "correction_for_the_hole's_images_already_included_eV": 0.0}}, {"line": "C 1s", "atom": "C6", "which_is": "C in C3NiO3, bonded to O and Ni", "atoms_like_it_with_itself": 1, "bond_lengths_ang": {"O": [1.14], "Ni": [1.76]}, "height_over_the_clean_face's_outermost_heavy_atom_ang": 3.6, "binding_energy_eV": {"r²SCAN": 285.83, "RPBE": 285.66, "PBEsol": 285.86}, "shifts": [{"from": "free Ni(CO)4's C bonded to O and Ni", "eV": {"r²SCAN": -2.63, "RPBE": -2.66, "PBEsol": -2.51}, "initial-state_part_in_r²SCAN_eV": 0.25, "final-state_part_in_r²SCAN_eV": -2.88}], "in_r²SCAN": {"bader_charge_without_and_with_the_hole_e": [1.02, 0.4], "species'_gain_of_bader_electrons_with_the_hole": 0.95, "correction_for_the_hole's_images_already_included_eV": -0.01}}, {"line": "O 1s", "atom": "O7", "which_is": "O in CO, bonded to C", "atoms_like_it_with_itself": 1, "bond_lengths_ang": {"C": [1.15]}, "height_over_the_clean_face's_outermost_heavy_atom_ang": 3.2, "binding_energy_eV": {"r²SCAN": 532.09, "RPBE": 532.05, "PBEsol": 532.12}, "shifts": [{"from": "free Ni(CO)4's O bonded to C", "eV": {"r²SCAN": -2.64, "RPBE": -2.68, "PBEsol": -2.55}, "initial-state_part_in_r²SCAN_eV": -0.02, "final-state_part_in_r²SCAN_eV": -2.62}], "in_r²SCAN": {"bader_charge_without_and_with_the_hole_e": [-1.11, -0.7], "species'_gain_of_bader_electrons_with_the_hole": 0.97, "correction_for_the_hole's_images_already_included_eV": -0.01}}, {"line": "Ir 4f7/2", "atom": "Ir8", "which_is": "surface Ir bonded to 9 Ir, and to C and Ni of the species", "atoms_like_it_with_itself": 2, "bond_lengths_ang": {"Ir": "2.69 to 2.84", "species C": [1.92], "species Ni": [2.56]}, "height_over_the_clean_face's_outermost_heavy_atom_ang": 0.2, "binding_energy_eV": {"r²SCAN": 60.86, "RPBE": 60.84, "PBEsol": 60.83}, "shifts": [{"from": "the substrate's own line", "eV": {"r²SCAN": 0.05, "RPBE": 0.03, "PBEsol": 0.02}, "initial-state_part_in_r²SCAN_eV": -0.18, "final-state_part_in_r²SCAN_eV": 0.23}], "in_r²SCAN": {"bader_charge_without_and_with_the_hole_e": [0.04, -0.12], "correction_for_the_hole's_images_already_included_eV": 0.0}}, {"line": "Ir 4f7/2", "atom": "Ir9", "which_is": "surface Ir bonded to 9 Ir, and to C of the species", "atoms_like_it_with_itself": 1, "bond_lengths_ang": {"Ir": "2.69 to 2.84", "species C": [1.84]}, "height_over_the_clean_face's_outermost_heavy_atom_ang": 0.2, "binding_energy_eV": {"r²SCAN": 61.03, "RPBE": 60.99, "PBEsol": 60.97}, "shifts": [{"from": "the substrate's own line", "eV": {"r²SCAN": 0.22, "RPBE": 0.18, "PBEsol": 0.16}, "initial-state_part_in_r²SCAN_eV": -0.11, "final-state_part_in_r²SCAN_eV": 0.33}], "in_r²SCAN": {"bader_charge_without_and_with_the_hole_e": [0.09, -0.07], "correction_for_the_hole's_images_already_included_eV": 0.0}}, {"line": "Ir 4f7/2", "atom": "Ir10", "which_is": "surface Ir bonded to 9 Ir, and to Ni of the species", "atoms_like_it_with_itself": 1, "bond_lengths_ang": {"Ir": "2.66 to 2.79", "species Ni": [2.48]}, "height_over_the_clean_face's_outermost_heavy_atom_ang": 0.0, "binding_energy_eV": {"r²SCAN": 60.37, "RPBE": 60.37, "PBEsol": 60.39}, "shifts": [{"from": "the substrate's own line", "eV": {"r²SCAN": -0.44, "RPBE": -0.43, "PBEsol": -0.42}, "initial-state_part_in_r²SCAN_eV": -0.44, "final-state_part_in_r²SCAN_eV": 0.0}], "in_r²SCAN": {"bader_charge_without_and_with_the_hole_e": [-0.12, -0.28], "correction_for_the_hole's_images_already_included_eV": 0.0}}], "agreement_of_the_functionals": {"shifts_whose_sign_they_agree_on": 9, "shifts_whose_sign_they_disagree_on": 0, "other_shifts_within_0.1_eV_of_zero_in_one_or_more": 1, "their_mean_span": "0.12 eV, or 6% of the shifts' mean size"}, "clean_face's_top_atoms'_binding_energies_in_r²SCAN_eV": ["Ir bonded to 9 Ir, 0.0 Å deep: 60.34", "Ir bonded to 12 Ir, 2.2 Å deep: 60.96"], "structure": {"about": "In Å, with z along the outward normal. The atoms with lines are numbered, and the rest of the species and the slab's nearest atoms follow.", "cell_ang": [[10.844, 0.0, 0.0], [-5.422, 9.391, 0.0], [0.0, 0.0, 22.0]], "atoms": ["Ni1 0.00 0.00 0.00", "C2 3.18 -1.83 -0.03", "O3 0.04 -2.65 1.01", "O4 -1.40 0.81 2.41", "C5 0.06 -2.00 0.04", "C6 -0.82 0.47 1.49", "O7 3.29 -1.90 1.11", "Ir8 0.18 -1.75 -1.86", "Ir9 2.99 -1.73 -1.85", "Ir10 -1.18 0.68 -2.07", "C 1.76 0.95 0.04", "O 2.31 1.29 1.01", "Ir 1.60 0.71 -1.86", "Ir -2.49 1.44 -4.26", "Ir -3.84 0.66 -2.08", "Ir -2.50 3.00 -2.08", "Ir 0.22 1.42 -4.23", "Ir -1.12 -0.90 -4.23", "Ir 4.30 -4.07 -2.08", "Ir 5.67 -1.69 -2.08", "Ir -1.15 -4.07 -2.08", "Ir -2.52 -1.70 -2.08", "Ir 0.21 3.03 -2.08", "Ir 1.58 -4.08 -2.08", "Ir 4.33 0.68 -2.08", "Ir 0.22 -3.23 -4.23", "Ir 1.57 -0.91 -4.18", "Ir 2.92 -3.24 -4.24", "Ir 4.27 -0.91 -4.24", "Ir -2.48 -6.36 -2.08"]}, "run_times": ["the ground state of a slab in VASP, in PBEsol and then RPBE and then r²SCAN (73 atoms): 2,193 s on 16 vCPUs (AMD EPYC).", "a core hole of a slab in VASP, in PBEsol and then RPBE and then r²SCAN, 10 runs (73 atoms): 1,347 to 3,185 s each on 16 vCPUs (AMD EPYC, Intel Xeon)."]}